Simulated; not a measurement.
{"formula": "TiNiSn", "space_group": "F-43m", "property": "piezoelectric response", "method": {"name": "r²SCAN, from the Berry phases and stresses of strained cells, the Born charges and the vibrations at Γ, at 0 K", "program": "dft", "known_error": "In our tests of r²SCAN on three crystals like wurtzite, d₃₃ was 2 to 20% from the measured one, and a soft crystal's coefficients, or those whose electrons' and atoms' parts largely cancel, can be much further off."}, "notes": ["The coefficients are the independent ones of one domain, in Voigt's notation, with x along a and y in the plane of a and b. e is for a held strain, and d for a free crystal.", "The values leave out spin–orbit coupling.", "The remaining notes are on the crystal's structure and ground state.", "In an intermetallic compound, boride, carbide or silicide of a transition metal, the gap in r²SCAN can be too wide as well as too narrow."], "caution": "The crystal's structure or ground state is in some doubt; see the notes after the results.", "structure": {"cell": {"a": 5.905}, "sites": [["Ti", "4a", 0, 0, 0], ["Ni", "4c", 0.25, 0.25, 0.25], ["Sn", "4b", 0.5, 0.5, 0.5]], "relaxed_in": "r²SCAN", "starting_structure": "a calculated one from the Materials Project"}, "values": {"largest_longitudinal_e_C_per_m2": 0.88, "largest_longitudinal_d_pC_per_N": 6.0, "largest_shear_d_pC_per_N": 10.4, "size_of_hydrostatic_d_pC_per_N": 0.0, "largest_longitudinal_g_mV_m_per_N": 23.0, "largest_thickness_coupling_k2_percent": 1.3, "largest_shear_thickness_coupling_k2_percent": 3.0, "largest_clamped_film_e31f_C_per_m2": 0.88, "largest_harvesting_figure_GPa": 3.0, "e_C_per_m2": {"e14": -0.76}, "d_pC_per_N": {"d14": -10.4}, "elastic_constants_GPa": {"C11": 247, "C12": 82.7, "C44": 73.1}}, "ground_state": {"method": "r²SCAN", "program": "dft", "energy_above_hull_meV_per_atom": 0, "magnetic_order": "none"}, "notes_on_the_results": {"notes": ["The longitudinal e is largest in size along [111], at −0.88 C/m². Of that, −0.18 comes from the electrons with the atoms held, and −0.70 from the atoms' shifts, to which the vibration at 252 cm⁻¹ (51% Ni and 49% Ti, by kinetic energy) gives −0.51.", "A plate's most nearly longitudinal thickness vibration has a coupling k² of up to 1.3%, with the plate's normal along [111]. Along it, the static permittivity with the cell held is 28.5, and the stiffness against stretching is 235 GPa. A shear thickness vibration's k² is up to 3.0%, with the normal along [110]. Its motion is along (x, y, z) = (0.00, 0.00, 1.00), with an e of 0.76 C/m² in size and a stiffness at zero field of 73.1 GPa. The static permittivity along that normal is 28.5.", "In a film that its substrate holds in the plane, the transverse coefficient e₃₁,f, which is the charge on its faces for a stretch in the plane, is up to 0.88 C/m² in size, with the film's normal along (x, y, z) = (0.42, 0.42, 0.81). With that normal, e₃₁,f is +0.88 C/m² for a stretch along (x, y, z) = (0.71, −0.71, 0.00), against +0.27 for one across that. Of the +0.88, +0.18 comes from the electrons with the atoms held, and +0.70 from the atoms' shifts, to which the vibration at 252 cm⁻¹ (51% Ni and 49% Ti, by kinetic energy) gives +0.51. The harvesting figure e₃₁,f²/ε is up to 3.0 GPa, with the normal along (x, y, z) = (0.42, 0.42, 0.81), where the film's relative permittivity is 29.0.", "In size, the largest longitudinal d is 6.0 pC/N, along [111]. The largest voltage coefficient g of a plate with electrodes on its faces, which is d over the free crystal's permittivity, both along its normal, is 23.0 mV m/N, along [111]. The largest shear coefficient of any cut is 10.4 pC/N in size, with the field along [001], and the shear in the plane normal to the field. The crystal isn't polar, so an equal pressure on all sides gives no polarisation.", "The remaining notes are on the crystal's structure and ground state.", "Learned potentials relaxed some other structures of this formula and put them higher, and DFT didn't calculate them, so one may still be lower."]}, "run_times": {"this_property": ["r²SCAN DFPT Γ-point phonons, permittivity and Born charges with their ground state (3 atoms, 432 k-points, 432-point k-mesh for the density and further k-points of its own for the field's response): 15 s on 4 vCPUs (AMD EPYC).", "r²SCAN single point with Berry-phase polarisation, 3 runs (3 atoms, 8×8×8 k-mesh): 6 to 17 s each on 4 vCPUs (AMD EPYC), summing to 36 s.", "Together these used 3.4 vCPU-minutes."]}}